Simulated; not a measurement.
{"formula": "Sc5MgNi6", "space_group": "Immm", "property": "electric field gradients and quadrupole couplings", "method": {"name": "r²SCAN", "program": "dft", "known_error": "In our tests on 74 crystals, 83 quadrupole couplings of various elements lay typically 10% from the measured ones, and within 25% four times in five, though small ones can be far off."}, "caution": "Some of these results are doubtful; see the notes after them.", "structure": {"cell": {"a": 4.428, "b": 6.258, "c": 13.259}, "sites": [["Sc", "2a", 0, 0, 0], ["Sc", "4i", 0, 0, 0.34], ["Sc", "4j", 0.5, 0, 0.1688], ["Mg", "2d", 0.5, 0, 0.5], ["Ni", "4h", 0, 0.2646, 0.5], ["Ni", "8l", 0, 0.2437, 0.17]], "relaxed_in": "r²SCAN", "starting_structure": "a calculated one from the Alexandria database"}, "values": {"sites": null}, "ground_state": {"method": "r²SCAN", "program": "dft", "energy_above_hull_meV_per_atom": 20, "magnetic_order": "none"}, "notes_on_the_results": {"notes": ["The gradients are for atoms at rest. Vzz is the tensor's principal value of largest size, in 10²¹ V/m², and η its asymmetry. C_Q is the size of eQVzz/h, for ⁴⁵Sc, which has spin 7/2 and Q = −220 mb (Stone, IAEA, INDC(NDS)-0833, 2021). A site's number counts its element's sites in the structure's order. None is given as a value, since a gradient at Sc didn't settle.", "At Sc1, Vzz = −1.13 along a and η = 0.22, so ⁴⁵Sc has C_Q = 6.01 MHz and its highest NQR line at 1.28 MHz. A coarser mesh of k-points changes it by 7%.", "At Sc2, Vzz = +0.38 along a and η = 0.31, so ⁴⁵Sc has C_Q = 2.03 MHz and its highest NQR line at 0.431 MHz. A coarser mesh of k-points changes it by 15%.", "The gradient at Sc3 didn't settle, since its Vzz of about +0.09 changes by 0.07 on a coarser mesh of k-points.", "Vzz at other sites: Mg −0.07, Ni1 +1.94, Ni2 −1.03.", "At another element's site that isn't called unsure, a coarser mesh of k-points may change the gradient by up to a quarter, or by 0.04 × 10²¹ V/m² where it is small."]}, "run_times": {"this_property": ["r²SCAN single point with electric field gradients (12 atoms, 1,080 k-points): 19 s on 16 vCPUs (AMD EPYC).", "r²SCAN single point with electric field gradients (12 atoms, 480 k-points): 40 s on 4 vCPUs (AMD EPYC).", "Together these used 7.7 vCPU-minutes."]}}